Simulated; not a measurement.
{"formula": "Cu(H2PO2)2", "space_group": "Pbca", "property": "Bader charges", "method": {"name": "r²SCAN+rVV10, with Bader's analysis of the density", "program": "our DFT code", "known_error": "In our tests on over 100 crystals, our DFT code's and VASP's mean charges of an element differed by 0.01 e in the median, and by about 0.3 e at most, in perchlorates, where our DFT code's match a calculation with all the electrons."}, "notes": ["A Bader charge is not an oxidation state: in a salt it's usually smaller, and in an alloy it also counts how the atoms share the space.", "Our own script averages the atoms' charges, and gives any maximum of the density on a bond between two like atoms of a non-metal or metalloid to those atoms.", "The remaining notes are on the crystal's structure and ground state.", "r²SCAN binds monovalent Cu in oxides too weakly against divalent Cu and the metal, by about 0.1 eV for each Cu atom in our test against measurement. So it makes Cu₂O unstable against CuO and Cu, though the real one is stable.", "Without a U, the gap in r²SCAN+rVV10 of a compound with moments on an open d shell can be several times too narrow.", "r²SCAN+rVV10 can choose the wrong magnetic order, or give one to a crystal that really has none."], "caution": "The crystal's structure or ground state is in some doubt; see the notes after the results.", "structure": {"cell": {"a": 5.242, "b": 6.187, "c": 13.933}, "sites": [["Cu", "4a", 0, 0, 0], ["H", "8c", 0.0135, 0.2224, 0.2828], ["H", "8c", 0.0858, 0.0898, 0.6481], ["P", "8c", 0.0433, 0.1052, 0.3685], ["O", "8c", 0.0988, 0.7149, 0.0493], ["O", "8c", 0.1725, 0.5631, 0.3799]], "relaxed_in": "r²SCAN+rVV10", "starting_structure": "a measured one from the Crystallography Open Database"}, "values": {"mean_charges_e": {"Cu": 1.3, "H": -0.56, "P": 3.42, "O": -1.47}, "mean_basin_volumes_Å3": {"Cu": 9.7, "H": 9.0, "P": 4.7, "O": 14.5}}, "ground_state": {"method": "r²SCAN+rVV10", "program": "our DFT code", "energy_above_hull_meV_per_atom": 176, "magnetic_order": "antiferromagnetic", "kind_of_order_is_decided_in_this_method": false}, "notes_on_the_results": {"notes": ["The remaining notes are on the crystal's structure and ground state.", "Its volume ends 5% smaller than in the measured structure from which it began. The calculation leaves out thermal and zero-point expansion.", "The magnetic order is undecided, since the lowest states are too close to rank with confidence.", "The gap depends on the order: in r²SCAN+rVV10 and on the same k-points, another state, with a net moment of 1.0 μB per formula unit, has a gap that is 0.11 eV narrower."]}, "run_times": {"this_property": ["Our DFT code, r²SCAN+rVV10 single point with Bader charges (44 atoms, 80 k-points, spin-polarised): 49 s on 16 vCPUs (AMD EPYC)."]}}